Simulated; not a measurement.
{"film": "amorphous Ga₂O₃", "defect": "one Cl in place of an O", "series": "Cl atoms in place of O in amorphous Ga₂O₃, from site to site", "method": "Plane-wave PAW DFT in our DFT code, at the one k-point (¼, ¼, ¼) and at the film's own fixed lattice. r²SCAN found the structures, with the middle of a smooth cutoff at 330 eV in the searches and then at 540 eV. HSE06, DD-PBE0 and HISS are single points at those structures, at 510 eV. DD-PBE0 has 1/ε∞ = 0.307 of exact exchange, by the film's calculated ε∞, and HISS is a double range-separated hybrid. An even number of electrons was relaxed without spin, and then tested for a lower magnetic state in r²SCAN, but not in the hybrids. \"HSE06, relaxed\" is no single point, but has each structure converged again in HSE06. At each charge DFT relaxed starting structures about the site. Where a first round of those gave a form of the wanted sort, with an even number of electrons, a learned potential proposed more. The lowest form of that sort was taken, which needn't be the lowest in the cell. Where hops were searched, it then settled, step by step, into any lower minimum that it reaches with its charge kept, either over less than 0.2 eV or, if that minimum is no hop away, by a way no higher than its lowest hop. The film wasn't annealed about it. At +1 it's the ion Cl⁻ at the chosen O's site, or within 2.5 Å of it. At −1, r²SCAN searched for a form that traps two further electrons on metals, of which one lies within 4.2 Å of that site or of the ion. Where there is none, or the level (+1/−1) lies over the conduction edge, it's a shallow donor as far as this search shows, and any such trap is at most metastable. Its starts had the ion at or beside its site, so that form and level are for an ion that has had no time to diffuse away. Parting into a neutral vacancy and a distant ion is often lower, and is estimated apart, where both were calculated. That adds the vacancy's formation energy to that of the added ion that is its cell's lowest in r²SCAN, with no interaction or barrier. Charge 0 wasn't searched, since all three traps of one electron that we tested gave it to the band in a larger cell. A formation energy has the Fermi level at the same method's conduction edge, counts Cl from ½Cl₂ and O from ½O₂ at rest, and has Kumagai and Oba's correction for a charge's images. A level (q/q′) is the Fermi level at which those charges' lowest forms tie. Unless they say otherwise, levels are counted from the same method's conduction edge in the perfect cell, with its atoms at rest, so a positive one is in the band. The valence edge is that cell's highest filled level, and a level under it means that the holes would rather be in the band. Two charges' forms may lie at different places, and what is calculated from both then includes the energy of that move. The edges are from a 2×2×2 mesh through Γ. Electrons that spread over more than a quarter of the atoms are the band's, and give no value. Atoms' charges and spins, lengths and harmonic wavenumbers are r²SCAN's, the last with all but the defect's own atoms held. A free energy adds the ideal gases, those atoms' modes and an O₂'s spin states, less the chosen O's three modes for each O of the film that those atoms include or replace, and no other change in the film's vibrations or edges. To see whether the glass itself had relaxed, each of r²SCAN's forms was undone and relaxed, which can miss a gain. A form one hop away wasn't, and may include one. It's the end of a hop that was recorded, and others may end lower. In, Ga and Zn count as bonded to O, F or N within 2.65, 2.35 and 2.5 Å, and to Cl within 0.35 more. Two anions are bonded within 2.1 Å, or 2.3 with Cl. A metal's count of O leaves out an added O₂. Its bond to O is broken or made if it passes that length by 0.15 Å on both sides. Coordinates are in Å from the middle of the defect's anions, or from the O that has most of a lone hole, as are a form's distances to the chosen site and to other forms. The film's change leaves out any atom that is added or taken out, with its bonds.", "film's_making": "The film is modelled by 8 cubic, periodic and stoichiometric cells of 180 atoms, with no surface and no hydrogen of their own. A learned potential cooled each from a melt, at 10 K/ps from 1,900 to 700 K, at no pressure. r²SCAN relaxed the cells to zero pressure, though a cube keeps a shear stress of about 1 GPa, and aged them: it put a vacancy (neutral, and +2) or a proton at each O, or a hydride beside each metal atom, relaxed, undid that and relaxed again, and kept any form that was over 0.04 eV lower with no O–O or metal–metal bond. A wider search can still find lower ones. A sputtered or ALD film isn't made so, and its structure may differ.", "known_errors": "At 30 sites of ten such defects in three compositions, r²SCAN's search was repeated with up to twice the starts and other random shakes. Of their 55 forms, 51 kept their energy within 0.05 eV. The other four differed by 0.3 to 0.5 eV (20 to 35% of r²SCAN's mean gap), two each way, so a search can miss a lower form. The two that fell were among the five traps beside F or Cl, so the level (+1/−1) may well be too high, there by 0.15 eV. In cells four times as large, relaxed again in r²SCAN at the lower cutoff and with no new search, 55 formation energies moved by 0.13 eV, and 39 levels by 0.12 (root mean squares; both about 9% of that gap). Those of charged added O, of two holes and of two trapped electrons moved by up to 0.5. At the same structures, 16 r²SCAN levels differed in VASP by 0.04 eV, and 47 formation energies by 0.08 (root mean squares; 3 and 6% of that gap). At 15 sites this defect's formation energy at +1 was higher there, by 0.13 eV (9%) on average, for a reason that we haven't traced. From each method's conduction edge, 27 two-electron levels of added O, and of N, F or Cl in an O's place, lay on average 0.60 eV higher in r²SCAN than in the RPA with G₀W₀'s edge, and 0.42 higher in HSE06 (20 and 14% of G₀W₀'s gap). DD-PBE0's and HISS's differed from the RPA's by 2 and 4% of it (root mean squares).", "lab_check": "No energy or level of this defect in an amorphous film was compared with a measurement, so those and their trends with composition are unchecked. In crystals, the enthalpies of making ZnCl₂, GaCl₃ and InCl₃ from their metals' oxides and Cl₂, with O₂ given off, were compared with measured ones, at 298 K and with r²SCAN's harmonic modes. HSE06's were 0.06 eV off for each Cl (a root mean square; 25% of these small enthalpies), within our bar of 0.2 eV, r²SCAN's 28%, DD-PBE0's 24% and HISS's 9%. HSE06's changes between metals were off by 12% of the measured changes, within our bar of 50%. None has dispersion, which would lower these open crystals, so errors may cancel there. HSE06's gap of amorphous InGaZnO₄ is 21% under measured ones, and DD-PBE0's and HISS's are 8 to 9% over.", "cell": {"atoms": "Ga72 O108", "side_Å": 12.87, "film's_density_g/cm³": 5.26}, "site": "cell 5, site 136 (Ga3), an O that was chosen at random, apart from its cell's others", "that_O_in_the_perfect_film": {"its_metals_(and_how_many_O_each_has)": "Ga at 1.83 Å (4 O), Ga at 1.91 Å (5 O), Ga at 1.92 Å (5 O)", "Bader_charge_e": -1.31, "electron's_potential_energy_over_the_mean_at_O_eV": -0.3, "atoms_within_3.5_Å_of_it_xyz": "O 0.00 0.00 0.00; Ga 1.36 -1.19 -0.24; Ga -1.71 -0.80 -0.30; Ga 0.53 1.82 -0.26; O -0.87 -2.06 -1.63; O -1.08 2.59 0.17; O -0.12 1.71 -2.31; O -2.69 0.24 1.04; O 2.04 -0.81 -1.95; O 1.46 2.05 1.54; O 2.86 -0.56 0.66; O 0.93 -2.93 0.19; O -2.63 -0.11 -1.79; O 2.21 2.18 -1.09; O -2.41 -2.17 0.81; Ga -2.37 1.96 1.34; Ga -1.46 0.69 -3.02"}, "cell's_gap_eV": {"r²SCAN": 2.28, "HSE06": 3.43, "DD-PBE0": 4.73, "HISS": 4.48, "HSE06, relaxed": 3.5}, "calculated_static_permittivity_in_the_correction": 11.1, "charges": [{"charge": "+1", "starting_structures": "26", "it_is": "a chloride ion", "its_anions": [{"atom": "Cl", "its_metals_(and_how_many_O_each_has)": "Ga at 2.36 Å (4 O), Ga at 2.42 Å (4 O), Ga at 2.44 Å (4 O)", "Bader_charge_e": -0.62}], "from_the_chosen_site_Å": 0.45, "film's_change": {"furthest_move": "Ga by 0.68 Å", "move_over_0.5_Å": "2 Ga", "bonds_broken": "1 Ga–O", "bonds_made": "2 Ga–O"}, "atoms_within_3.5_Å_xyz": "Cl 0.00 0.00 0.00; Ga -2.08 -0.80 -0.77; Ga 0.52 2.27 -0.67; Ga 1.80 -1.43 -0.80; O 2.90 -0.34 0.24; O 1.41 2.33 1.10; O -1.20 2.69 -0.25; O -2.87 0.31 0.64; O 0.79 -2.88 -0.25; O -1.10 -1.92 -2.05; O 1.90 -0.66 -2.49; O 0.25 -1.41 2.95; O -0.19 1.86 -2.70; Ga 2.76 1.11 1.41; Ga -2.48 2.03 0.93; O -2.62 -2.11 0.43", "its_own_atoms'_wavenumbers_cm⁻¹": [278, 259, 162], "formation_energy_eV": {"r²SCAN": 2.83, "HSE06": 3.21, "DD-PBE0": 3.74, "HISS": 3.79, "HSE06, relaxed": 3.24}, "of_which_the_images'_correction_in_r²SCAN_eV": 0.1, "to_add_for_a_free_energy_eV": {"against": "1 bar of Cl₂ and 0.2 bar of O₂", "100 °C": -0.04}}, {"charge": "−1", "starting_structures": "45, of which 17 shared their charge with a band, or had no bond to hold it", "it_is": "a chloride ion, with two electrons trapped near it", "its_anions": [{"atom": "Cl", "its_metals_(and_how_many_O_each_has)": "Ga at 2.22 Å (3 O)", "Bader_charge_e": -0.66}], "trapped_electrons": {"of_the_highest_filled_level": "Ga with 3 O has 24% (and gains 0.72 e), Ga with 4 O has 18% (and gains 0.51 e)", "closest_of_those_metals": "Ga–Ga at 2.48 Å, against 3.13 in the perfect film"}, "from_the_chosen_site_Å": 2.31, "film's_change": {"furthest_move": "O by 0.99 Å", "move_over_0.5_Å": "2 O and 2 Ga", "bonds_broken": "1 Ga–O", "bonds_made": "2 Ga–O"}, "atoms_within_3.5_Å_xyz": "Cl 0.00 0.00 0.00; Ga 1.25 -0.43 1.78; O 1.51 2.19 -0.88; O 0.47 -2.06 1.86; Ga 1.11 -0.77 -2.53; O -2.30 -0.70 1.62; Ga 2.78 0.92 -0.49; O -2.81 0.04 -1.25; Ga 0.52 1.64 -2.56; O -1.83 2.48 0.56; Ga -2.44 1.78 -0.98; O 2.96 0.05 1.20; O 2.82 -0.53 -1.66; Ga -3.10 -1.37 0.13; O -1.15 2.40 -2.15; O 0.85 0.40 3.33; Ga -1.28 -2.12 2.44; O 0.82 -2.63 -2.14", "its_own_atoms'_wavenumbers_cm⁻¹": [312, 210, 124], "trapped_electrons'_Kohn–Sham_level_from_the_conduction_edge_eV": {"r²SCAN": -1.28, "HSE06": -2.01, "DD-PBE0": -3.15, "HISS": -2.67, "HSE06, relaxed": -2.05}, "formation_energy_eV": {"r²SCAN": 3.5, "HSE06": 3.21, "DD-PBE0": 2.61, "HISS": 2.8, "HSE06, relaxed": 3.19}, "of_which_the_images'_correction_in_r²SCAN_eV": 0.11, "to_add_for_a_free_energy_eV": {"against": "1 bar of Cl₂ and 0.2 bar of O₂", "100 °C": -0.06}}], "between_the_charges'_forms_in_r²SCAN_Å": {"+1 and −1": 1.9}, "levels_from_the_conduction_edge_eV": {"(+1/−1)": {"r²SCAN": 0.34, "HSE06": 0.0, "DD-PBE0": -0.57, "HISS": -0.5, "HSE06, relaxed": -0.03}}, "stablest_of_these_charges_at_the_conduction_edge,_before_any_hop": {"r²SCAN": "+1", "HSE06": "−1", "DD-PBE0": "−1", "HISS": "−1", "HSE06, relaxed": "−1"}, "those_methods_agree_on_it": false, "formation_energy_of_this_site's_bare_vacancy,_before_any_settling_elsewhere,_by_charge_eV": {"+2": {"r²SCAN": 5.17, "HSE06": 5.51, "DD-PBE0": 6.7, "HISS": 6.78, "HSE06, relaxed": 5.55}, "0": {"r²SCAN": 4.37, "HSE06": 4.15, "DD-PBE0": 4.24, "HISS": 4.51, "HSE06, relaxed": 4.14}}, "energy_of_filling_it_from_½Cl₂,_with_electrons_at_the_conduction_edge_eV": {"from charge 0 to +1": {"r²SCAN": -1.54, "HSE06": -0.94, "DD-PBE0": -0.5, "HISS": -0.72, "HSE06, relaxed": -0.9}, "from charge +2 to +1": {"r²SCAN": -2.34, "HSE06": -2.29, "DD-PBE0": -2.96, "HISS": -2.99, "HSE06, relaxed": -2.31}}, "if_it_parts_into_that_vacancy_and_a_distant_ion": {"added_ions_compared_in_this_cell": 1, "formation_energy_of_the_lowest_at_−1_eV": {"r²SCAN": -1.47, "HSE06": -1.45, "DD-PBE0": -2.08, "HISS": -2.05, "HSE06, relaxed": -1.47}, "its_sum_with_the_neutral_vacancy's_eV": {"r²SCAN": 2.9, "HSE06": 2.7, "DD-PBE0": 2.16, "HISS": 2.46, "HSE06, relaxed": 2.68}, "that_sum_over_the_searched_form_at_−1_eV": {"r²SCAN": -0.6, "HSE06": -0.51, "DD-PBE0": -0.45, "HISS": -0.34, "HSE06, relaxed": -0.51}, "level_(+1/−1)_with_that_sum,_from_the_conduction_edge_eV": {"r²SCAN": 0.04, "HSE06": -0.26, "DD-PBE0": -0.79, "HISS": -0.67, "HSE06, relaxed": -0.28}}, "notes": ["At charge −1 the ion lies 2.3 Å from its site, so that form may be better seen as an added ion near a neutral vacancy.", "In r²SCAN it's a shallow donor here, unless the ion can leave its site behind, and this form at −1 is at most metastable."], "note_on_the_runs": "A run of rough relaxations has up to four, with the time of all and the steps of the longest.", "run_times": ["rough r²SCAN relaxations of a search, in our DFT code, 29 runs (180 atoms): 169 to 4,110 s each on 4 vCPUs (AMD EPYC, Intel Xeon).", "relaxations with a learned potential, and not DFT (180 atoms): 8 s on one shared H100.", "r²SCAN relaxation and single point, in our DFT code, 2 runs (180 atoms): 374 to 482 s each on 8 vCPUs (Intel Xeon).", "single points in HSE06, DD-PBE0, HISS, with the search for lower states, in our DFT code, 2 runs (180 atoms): 49 to 53 s each on one H100.", "HSE06 relaxation and single point, in our DFT code, 2 runs (180 atoms): 22 to 24 s each on one H100.", "r²SCAN force constants by finite differences, in our DFT code, 3 runs (180 atoms): 181 to 477 s each on 8 vCPUs (AMD EPYC, Intel Xeon).", "the molecule Cl₂ in each method, with its modes, in our DFT code (2 atoms): 120 s on 8 vCPUs (AMD EPYC).", "the molecule O₂ in each method, in our DFT code (2 atoms): 46 s on one H200.", "rough r²SCAN relaxations of a search, in our DFT code (180 atoms): 56 s on 8 vCPUs (AMD EPYC).", "r²SCAN relaxation and single point, in our DFT code (180 atoms): 20 s on one H200.", "single points in HSE06, DD-PBE0, HISS, with the search for lower states, in our DFT code (180 atoms): 40 s on one H200.", "HSE06 relaxation and single point, in our DFT code (180 atoms): 26 s on one H200.", "single points in r²SCAN, HSE06, DD-PBE0, HISS, with the search for lower states, in our DFT code (180 atoms): 137 s on one H200.", "single points in HSE06, with the search for lower states, in our DFT code (180 atoms): 42 s on one H200."]}